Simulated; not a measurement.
{"formula": "Rb4NaF6", "space_group": "R-3c", "property": "magnetic ground state among collinear orders", "method": {"name": "r²SCAN", "program": "dft", "known_error": "On oxides and halides that come out as metals without a U in our tests, it told rightly whether a magnet has a net moment or is an antiferromagnet in 25 of 44, and gave moments to 32 of 38 that have no magnetic order. Its competing phases and elements may have used any of our builds. Put on one zero, their energies agreed within 0.13 meV per atom in nine of ten, but about one magnetic run in fifty ended in another state."}, "notes": ["The moments are spins alone, and a site's is that within a sphere whose radius is about 0.4 of its atom's shortest bond.", "r²SCAN can give a metal moments that are too large, or that the real one lacks, and can choose the wrong order."], "caution": "Some of these results are doubtful; see the notes after them.", "values": {"magnetic_order": "ferromagnetic", "kind_of_order_is_decided_in_this_method": false, "net_moment_μB_per_formula_unit": 1.0, "magnetisation_T": 0.054, "site_moments_μB": {"F": 0.17}, "spin_polarisation_at_fermi_level_percent": -100, "whole_band_gap_of_the_insulating_spin_eV": 7.24, "list_of_orders": [{"order": "parallel spins", "energy_meV_per_magnetic_atom": 0}, {"order": "spins opposed in none of the F–F pairs at 3.21 Å and all at 3.30 Å", "energy_meV_per_magnetic_atom": 0.7}, {"order": "parallel spins on F with the smaller F opposed (0.2 μB on only 5/6 of the F)", "energy_meV_per_magnetic_atom": 2.9}, {"order": "spins opposed in 1/3 of the F–F pairs at 3.21 Å and 2/3 at 3.30 Å (0.2 μB on only 2/3 of the F)", "energy_meV_per_magnetic_atom": 3.1}]}, "structure": {"cell": {"a": 10.479, "c": 13.529}, "sites": [["Rb", "6a", 0, 0, 0.25], ["Rb", "18e", 0.3702, 0, 0.25], ["Na", "6b", 0, 0, 0], ["F", "36f", 0.0201, 0.1862, 0.3991]], "relaxed_in": "r²SCAN", "starting_structure": "a calculated one from the Alexandria database"}, "ground_state": {"method": "r²SCAN", "program": "dft", "energy_above_hull_meV_per_atom": 46}, "notes_on_the_results": {"notes": ["By their coarse meshes of k-points, the list's energies can be several meV off.", "The polarisation is averaged over about 0.1 eV, and is negative since it favours the minority spin.", "The magnetic order is undecided, since the lowest states are too close to rank with confidence. One of them has opposed spins and no net moment, and the values are for another.", "This is the lowest state found from 42 collinear starts. The list's distances and energies, per F, are from rougher runs with fewer k-points, on the structure relaxed from parallel spins. With the full k-points, and relaxed only where that promised a gain, the best other state lies 0.7 meV per F higher. The list leaves out further states, from +5.6 up.", "The ground state's Fermi level lies less than 0.1 eV below a gap of about 6.8 eV, with 2 holes between them for every 22 atoms. It is a half-metal, with its gap in the majority spin. The crystal's carriers and moments are those of holes in its anions' p bands. A functional without exact exchange spreads such holes too far, and so can a hybrid on the same symmetric structure. A real crystal would probably trap them, on single anions or in bonds between two, and not be a magnetic metal."]}}